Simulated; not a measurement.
{"formula": "Ag8AlSn2", "space_group": "P-1", "property": "orbital make-up of the electronic states", "method": {"name": "r²SCAN, with Löwdin's projections of the states", "program": "our DFT code", "known_error": "In our tests on 61 crystals, our DFT code and VASP agreed within 0.05 eV on a centre and 1 point on a share nine times in ten, but another choice of orbitals often changes a share by 10 to 60% of itself, and typically moves a centre by 0.1 eV, or by 0.3 for an early metal's d and 0.7 for a metal's p."}, "notes": ["Our DFT code projects the states on free atoms' orbitals, made orthogonal by Löwdin's method, and our own script averages over energy, so counts and shares are approximate.", "A shell's centre is the mean energy of the middle 80% of its filled states, over all its element's atoms, and its marks are the means around their 10% and 90% points. Its count includes its share of the bonds, so a formally empty shell has one too.", "Energies are from the Fermi level, and states are counted down to −12 eV, or −17 for Al 3p, Sn 5s and Sn 5p. A shell may have gaps between its marks, so its centre is a mean and needn't be a level. Weight in a distant band can pull a mark far out, and the centre too.", "Densities of states are of both spins, and are converged to about 5%, except beside narrow peaks and in dips. Those at the Fermi level are averaged over about 0.1 eV, so beside a steep edge they take in its tail.", "The rest of the states lies in shells that aren't named, such as most elements' outer s, or in no orbital, as between the atoms. Most metals' empty p shells aren't projected on, so their neighbours' counts and shares take in part of that weight.", "These states are calculated without spin–orbit coupling, which would split Sn 5p.", "The remaining notes are on the crystal's structure and ground state.", "r²SCAN puts grey tin, the reference for Sn, about 0.1 eV per atom too far below white tin, the metal (against the real difference in Mehl et al., arXiv:2010.07168). So a metal's formation energy can be about 0.1 eV too high for each Sn atom, as our fit to measured intermetallics also finds, with a wide scatter. That changes its energy above the hull only where elemental Sn is a competing phase."], "structure": {"cell": {"a": 5.102, "b": 5.13, "c": 7.854, "alpha": 90.16, "beta": 97.53, "gamma": 99.19}, "sites": [["Ag", "2i", 0.086, 0.1751, 0.3517], ["Ag", "2i", 0.2634, 0.5464, 0.0891], ["Ag", "2i", 0.3666, 0.7327, 0.4582], ["Ag", "2i", 0.4727, 0.9103, 0.8259], ["Al", "1a", 0, 0, 0], ["Sn", "2i", 0.192, 0.3627, 0.7232]], "relaxed_in": "r²SCAN", "starting_structure": "a calculated one from the Alexandria database"}, "values": {"filled_shells": {"Ag 4d": {"electrons_per_atom": 9.8, "centre_eV": -5.21, "lower_mark_eV": -6.4, "upper_mark_eV": -4.0}, "Al 3p": {"electrons_per_atom": 2.5, "centre_eV": -3.62, "lower_mark_eV": -7.6, "upper_mark_eV": -0.6}, "Sn 5s": {"electrons_per_atom": 1.6, "centre_eV": -7.55, "lower_mark_eV": -9.7, "upper_mark_eV": -1.7}, "Sn 5p": {"electrons_per_atom": 3.1, "centre_eV": -3.57, "lower_mark_eV": -6.7, "upper_mark_eV": -0.6}}, "states_at_the_fermi_level_per_eV_per_atom": 0.26, "mean_states_per_eV_per_atom_in_ranges_from_the_fermi_level": {"−1.5 to 0 eV": 0.29, "−0.3 to 0 eV": 0.28, "0 to 0.3 eV": 0.27, "0 to 1.5 eV": 0.29}, "shares_at_the_fermi_level_percent": {"Sn 5p": 31, "Al 3p": 14, "Ag 4d": 12, "Sn 5s": 6, "the rest": 36}, "states_at_the_fermi_level_per_eV_per_atom_of_its_element": {"Ag 4d": 0.045, "Al 3p": 0.42, "Sn 5s": 0.091, "Sn 5p": 0.45}}, "ground_state": {"method": "r²SCAN", "program": "our DFT code", "energy_above_hull_meV_per_atom": 68, "magnetic_order": "none"}, "notes_on_the_results": {"notes": ["Within 1.5 eV of the Fermi level the density of states, per eV and atom and averaged over about 0.1 eV, is highest (0.32) at the upper end of that range. Within 1.5 eV of the Fermi level it is lowest (0.26) at +0.05 eV."]}, "run_times": {"this_property": ["Our DFT code, r²SCAN single point with density of states (11 atoms, 245 k-points, 1,521-point k-mesh for the density of states): 83 s on 16 vCPUs (AMD EPYC)."]}}